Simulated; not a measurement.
{"formula": "Zr8Sn4CN3", "space_group": "P-3m1", "property": "Mössbauer parameters", "of": {"nucleus": "119Sn"}, "method": {"name": "r²SCAN", "program": "dft", "known_error": "In our tests its isomer shifts missed 27 measured ones by 0.12 mm/s on average, and its splittings were typically a quarter off, and too large for tin(II)."}, "notes": ["The parameters are for atoms at rest. Velocities are for the γ ray of 23.87 keV. The splitting has the sign of eQVzz, for the excited level's tabulated quadrupole moment Q of −132 mb (Stone, IAEA, INDC(NDS)-0833, 2021). A site's number counts its element's sites in the structure's order.", "The isomer shift is against CaSnO₃ or SnO₂, from the density at the nucleus by a straight line that is fitted to the measured shifts of 27 sites. How well it ranks similar crystals hasn't been tested.", "Spin–orbit coupling is left out, which can move the gradients at and beside Sn. In our tests it moved some heavy elements' by next to nothing, and Bi's in Bi₂Se₃ by over half."], "structure": {"cell": {"a": 3.323, "c": 29.271}, "sites": [["Zr", "2d", "1/3", "2/3", 0.0432], ["Zr", "2d", "1/3", "2/3", 0.2081], ["Zr", "2d", "1/3", "2/3", 0.5425], ["Zr", "2d", "1/3", "2/3", 0.7068], ["Sn", "2d", "1/3", "2/3", 0.3753], ["Sn", "2d", "1/3", "2/3", 0.874], ["C", "1a", 0, 0, 0], ["N", "1b", 0, 0, 0.5], ["N", "2c", 0, 0, 0.2505]], "relaxed_in": "r²SCAN", "starting_structure": "a calculated one, made by putting other elements into a structure from the Materials Project or the Crystallography Open Database and relaxing it with the learned potential PET-OMat"}, "values": {"sites": {"Sn1": {"isomer_shift_mm_per_s": 2.02, "quadrupole_splitting_mm_per_s": 2.26, "Vzz_1e21_V_per_m2": -27.3, "asymmetry": 0, "Vzz_axis": "along c"}, "Sn2": {"isomer_shift_mm_per_s": 2.04, "quadrupole_splitting_mm_per_s": 2.4, "Vzz_1e21_V_per_m2": -29.0, "asymmetry": 0, "Vzz_axis": "along c"}}, "mean_isomer_shift_mm_per_s": 2.03}, "ground_state": {"method": "r²SCAN", "program": "dft", "energy_above_hull_meV_per_atom": 43, "magnetic_order": "none"}, "notes_on_the_results": {"notes": ["By Löwdin's projections, Sn1's valence shell holds 1.42 s and 2.86 p electrons, of which the p orbital along the axis of Vzz holds 1.20 electrons, and the two across it 0.83 each on average; Sn2's valence shell holds 1.43 s and 2.86 p electrons, of which the p orbital along the axis of Vzz holds 1.21 electrons, and the two across it 0.83 each on average. These counts move charge from anions to cations, so they compare only between sites with like neighbours, and to about 0.03 electron. In our tests such counts followed large changes of a gradient, but not always those of about 10%. In a few test crystals an s electron was worth about +3.6 mm/s of shift, and a p electron −0.4."]}, "run_times": {"this_property": ["r²SCAN single point with electric field gradients, 2 runs (16 atoms): 13 s (441 k-points) and 18 s (900 k-points) on 16 vCPUs (AMD EPYC).", "r²SCAN single point (16 atoms, 441 k-points): 12 s on 16 vCPUs (AMD EPYC).", "Together these used 11 vCPU-minutes."]}}